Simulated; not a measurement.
{"formula": "KNaNdNbO5", "space_group": "P4/nmm", "property": "surface energy and band edges", "of": {"face": "(1 0 0)", "termination": "2 O, with KNaNdNbO at 1.32 Å beneath it as cut"}, "method": {"name": "r²SCAN on a slab, with HSE06 for the band edges that are marked so", "program": "our DFT code", "known_error": "In our tests on ten faces, ionisation energies were on average 0.4 eV off in HSE06 and 0.8 in r²SCAN, and up to 1.1 and 1.7 too low (MgO), and seven faces' affinities 0.3 and 0.4 eV off on average, and up to 0.9 and 1.2; the surface energy is untested."}, "notes": ["The band edges are the crystal's own, and leave out the face's states in the gap.", "The cut breaks 12.7 K–O (2.88 to 3.38 Å), 8.5 Na–O (2.30 Å) and 8.5 Nd–O (2.48 Å) bonds per nm², for the two new faces together.", "The band edges leave out the 4f levels of Nd, which may really lie in the gap and set the ionisation energy or the affinity.", "The slab is bare and stoichiometric. A learned potential (PET-OMat) chose its cut and starting positions, from which r²SCAN relaxed it, with its middle held. A reconstruction may have been missed.", "The remaining notes are on the crystal's structure and ground state.", "Nd is calculated as trivalent, with its 4f electrons held in the core, so their moment and levels are left out. Its PAW file is pslibrary's, regenerated with an added f projector that was set by agreement with VASP.", "The gap in r²SCAN is usually too narrow, but the 4f levels that are left out, above all Pr's and Tb's, can really lie inside a wide gap, and make the real one narrower still."], "caution": "Some of these results are doubtful; see the notes after them.", "values": {"surface_energy_J_per_m2": 0.91, "ionisation_energy_eV": 4.3, "electron_affinity_eV": 0.46, "ionisation_energy_hse06_eV": 5.04, "electron_affinity_hse06_eV": 0.16, "gap_at_face_eV": 3.42, "empty_surface_states_below_conduction_bottom_eV": 0.42, "tensile_surface_stress_averaged_over_directions_N_per_m": -0.4, "outer_atoms_move_out_from_slab_middle_A": {"O": -0.1}}, "structure": {"origin_choice": 2, "cell": {"a": 5.736, "c": 8.247}, "sites": [["K", "2a", 0.75, 0.25, 0], ["Na", "2c", 0.25, 0.25, 0.2413], ["Nd", "2b", 0.75, 0.25, 0.5], ["Nb", "2c", 0.25, 0.25, 0.7439], ["O", "2c", 0.25, 0.25, 0.9667], ["O", "8j", 0.0199, 0.0199, 0.6725]], "relaxed_in": "r²SCAN", "starting_structure": "a calculated one from the Materials Project", "slab": {"atoms": 54, "thickness_A": 17.2, "surface_cell": {"a": 5.74, "b": 8.25, "gamma": 90.0}}}, "ground_state": {"method": "r²SCAN", "program": "our DFT code", "energy_above_hull_meV_per_atom": 0, "magnetic_order_without_4f_moments": "none"}, "notes_on_the_results": {"notes": ["Relaxing moves K atoms by up to 2.1 Å, so the values are of a face that has rearranged, and may no longer end as it was cut.", "The lowest of the face's empty states lies only 0.88 eV under the vacuum level, and so may reach well outside the face.", "The surface stress isn't converged with thickness: a thinner slab gives -0.2 N/m."]}, "run_times": {"this_property": ["The learned potential PET-OMat, first guess at the structure, which DFT may not use (18 atoms): 8 s on 4 vCPUs (AMD EPYC).", "The learned potential PET-OMat, screening and relaxations of candidate slabs, 3 runs (at most 128 atoms): from 1.8 min (1 face) to 17 min (13 faces) on 16 vCPUs (AMD EPYC), summing to 22 min.", "Our DFT code, r²SCAN relaxation in a fixed cell, 8 runs (cell with vacuum): from 12 s (36 atoms, 9 k-points, 5 steps) to 2.6 min (180 atoms, 4 k-points, 7 steps) on 16 vCPUs (AMD EPYC), summing to 6.6 min.", "Our DFT code, r²SCAN single point, 9 runs (cell with vacuum): from 16 s (54 atoms, 6 k-points) to 71 s (180 atoms, 4 k-points) on 16 vCPUs (AMD EPYC), summing to 4.8 min.", "Our DFT code, r²SCAN single point, 7 runs: from 12 s (18 atoms, 48 k-points) to 40 s (36 atoms, 16 k-points, cell with vacuum) on 4 vCPUs (AMD EPYC), summing to 2.4 min.", "Our DFT code, r²SCAN single point with band energies, 4 runs (cell with vacuum): from 30 s (54 atoms, 16 k-points, bands at 28 k-points) to 3.8 min (180 atoms, 4 k-points, bands at 14 k-points) on 16 vCPUs (AMD EPYC), summing to 6.2 min.", "Our DFT code, r²SCAN single point with band energies (18 atoms, 32 k-points, bands at 1 k-point): 8 s on 4 vCPUs (AMD EPYC).", "Our DFT code, HSE06 single point, 4 runs: from 32 s (18 atoms, 32 k-points) to 43 min (54 atoms, 6 k-points, cell with vacuum) on 16 vCPUs (AMD EPYC), summing to 53 min.", "Our DFT code, HSE06 single point (108 atoms, 4 k-points, cell with vacuum): 2.5 h on 32 vCPUs (Intel Xeon).", "Together these used 105 vCPU-hours.", "These runs were for 4 cuts of its faces together."]}}